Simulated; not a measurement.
{"title": "HF replacing H on (*Si)(*SiH)₂SiH, with NH₃ as the proton's relay, on Si(110), with one H on each top Si atom", "sort": "exchange of an end group", "process": "chemical etching, by neutral molecules or atoms in a vacuum, with no ions, light or solvent", "equation": "(*Si)(*SiH)₂SiH + HF(g) + NH₃(g) → (*Si)(*SiH)₂SiF + H₂(g) + NH₃(g)", "notation": "A star marks an atom that is bound to the rest of the solid, a dot a dangling bond, and (g) one molecule or atom in the gas.", "surface": "Si(110), with one H on each top Si atom.", "molecules": ["HF, hydrogen fluoride", "NH₃, ammonia"], "series": [{"series": "A molecule breaks one of a surface atom's bonds (the proton's relay: NH₃; the surface: Si(110), with one H on each top Si atom; the site: 1; the bond: to H; the atom's end groups: H; the atom's bonds to the solid: 3)", "what_changes": "the etchant", "here": "HF"}, {"series": "A molecule breaks one of a surface atom's bonds (the etchant: HF; the surface: Si(110), with one H on each top Si atom; the site: 1; the bond: to H; the atom's end groups: H; the atom's bonds to the solid: 3)", "what_changes": "the proton's relay", "here": "NH₃"}, {"series": "A molecule breaks one of a surface atom's bonds (the etchant: HF; the proton's relay: NH₃; the atom's end groups: H; the atom's bonds to the solid: 3; the kind of bond: an end group's)", "what_changes": "the surface and its site", "here": "Si(110), with one H on each top Si atom; site 1; (*Si)(*SiH)₂SiH; bond to H"}], "method": {"slab": "The slab was cut from the bulk crystal, with 5 atomic layers and an H-capped back. The lowest layer and its H are held. For this record DFT relaxed all but the 24 held atoms of the slab's 84 (Si₆₀H₂₄), in a periodic cell of 11.53 by 10.87 Å at 90° (1.25 nm²) that is 27.5 Å high. The cell's sides and the held atoms' places were set beforehand, with our DFT code, another plane-wave PAW code.", "dft": "Plane-wave PAW DFT in VASP 6.6.1, with a cutoff of 500 eV, a 2×2 mesh of k-points shifted from Γ by 0.5 and 0.5 of a step, Gaussian smearing of 0.01 eV and a dipole correction. Each gas is one molecule in a box, at the same cutoff. The PAW datasets are VASP's F_GW_new, H_GW, N_GW_new and Si, whose projectors are applied in real space on slabs. Structures were converged on r²SCAN+rVV10's own forces, to 0.03 eV/Å unless a doubt says otherwise, by our optimiser, in which a learned potential only chooses the next point. Each energy is then a single point from a fresh start, with its total moment held at a whole number. Where a closed shell on a slab had orbitals that polarise easily, or a narrow gap, a start with opposed moments was tried too, and a triplet if that won, if the gap was narrow or, in r²SCAN+rVV10, if one atom had filled and empty levels close together. A molecule with a small gap was tried at other total moments. Other methods began from r²SCAN+rVV10's moments, and on a slab kept an open shell's total. The lowest state is given, and that search can miss a lower one. The values in HSE06-D3(BJ), rev-vdW-DF2 and RPBE are such single points on r²SCAN+rVV10's structures, and not those methods' own minima or saddles. RPBE has no dispersion term, so can put a state that dispersion binds, as it does a large adsorbed molecule, far too high. Short launches in RPBE start each run, seed its spins, and print the charges of r²SCAN+rVV10's orbitals, which they then hold still. Their energies and forces, of which VASP can warn, aren't used. HSE06's exact exchange is on VASP's coarser grid (PRECFOCK = Fast), which by an estimate puts about 1% of such cases off by 0.02 to 0.05 eV, or over 10% of a small value.", "search": "Paths were searched with the potential PET-MAD (PET-MAD-S 1.6, learned from r²SCAN without spin), with D3(BJ) added. From 1 choice of reacting atoms it relaxed 179 poses with the bonds half made, tried to climb from 26 of them to saddles, and drove the bonds from 16 other starts, and found 42 paths, repeats included. 4 of the lowest paths were then tried in DFT. The record gives one that runs downhill from the gas if there is one, and otherwise the lowest, preferring those without side reactions. Each saddle has a negative curvature in DFT, and was followed down on both sides. A lower path, or another reaction altogether, may exist. Any barrier between the gas and the path's start wasn't searched for in DFT. Beside those counts, a second search from 40 new starts, with another learned potential, offered DFT two further paths. The path that is given came from it. The lowest product was also sought by a second search, from new starts.", "clusters": "A value “on a cluster” is the slab's in HSE06-D3(BJ), plus the named method's less HSE06-D3(BJ)'s on H14FNSi4, which is cut from each structure around the reacting atoms, with H on its 7 cut bonds. A gas is its own cluster. Those runs are PySCF's, all-electron and scalar-relativistic (X2C), with density fitting and no counterpoise correction. The functionals are in x2c-TZVPPall with added diffuse functions, and the VV10 and rVV10 terms are evaluated on densities that were converged without them. CCSD(T) is on restricted Hartree–Fock orbitals in x2c-TZVPPall, with a frozen core, and without the empty natural orbitals that MP2 and HSE06 hardly fill. MP2 adds those orbitals and the step to x2c-QZVPPall with diffuse functions, without extrapolating. Whatever the cluster leaves out, such as most of a molecule's binding by dispersion, stays the hybrid's. As a test of the cut, the change from r²SCAN+rVV10 to HSE06-D3(BJ) in the barrier differs by 0.01 eV between cluster and slab, or 1% of that value. In six steps of deposition, ωB97M-V's values on a cluster lay a mean 0.07 eV (6%) from its values on the whole slab in our DFT code, mostly binding more, and 0.19 eV (25%) for one adsorption.", "zero_point_terms": "They are harmonic, from the vibrations of 13 atoms at and around the reacting bonds, with all the others held. DFT's are from central differences of 0.03 Å, which soften the turning of an X–H, so that a free H₂'s or HF's reads up to about 200i cm⁻¹. "}, "known_errors": ["Where 17 saddles from the same search were set against experiments, mostly for small molecules on silicon and metals, r²SCAN+rVV10's energy from the gas was off by 0.38 eV on average (70% of their mean size), and too low in 16. Against seven measured activation energies of eliminations from silanes, halodisilanes and germanes in the gas, r²SCAN+rVV10 with zero-point terms was off by 0.18 eV on average (8%), and missed our mark on the changes between like reactions (0.28 eV off, or about 100% of their mean size). On those molecules ωB97M-V (7%) and CCSD(T) (5%) met our marks. The highest step of one atom's removal didn't predict the measured activation energies of eight whole etches of Si and SiO₂, and missed our mark. Three of those, all by halogens or their atoms, had a stage for which no path to a stable product was found, and the other five were off by 0.8 eV on average (about 80%). These checks, and any counts of repeated searches, are from calculations in our DFT code, another code. The quickest 26 of 28 steps that were searched afresh in both codes had the same sort of outcome, though in one a search found only a part of the path. Their r²SCAN+rVV10 barriers and other energies differed by a mean 0.018 eV (under 2%), and by at most 0.05 eV but for two reaction energies (0.13 and 0.28 eV), whose searches probably found different products. The other 2 weren't compared.", "In a random 44 steps with a whole barrier, a harder search from another seed moved that by a mean 0.04 eV (3%), and lowered no highest saddle by over 0.05 eV, but in two it found only a barrier 0.3 or 0.5 eV (5 or 48%) higher. Of eight with a partial or stray path, it lowered one by 1.05 eV (75% of those barriers' mean). Of 11 with no barrier, it gave a saddle in one. ", "Energies are electronic ones, extrapolated to no smearing, with no zero-point, thermal or entropy terms and no spin–orbit coupling. They hold for this slab and coverage, and the slab's size wasn't varied for this case."], "reacting_bonds": {"mechanism_searched": "The reacting Si atom gains F, and the H atom from which it parts gains H. The proton goes by way of NH₃, which takes it and gives up one of its own.", "site_and_mechanism": "by a relay", "bonds_to_form": ["Si49–F85", "N87–H86", "H73–H88"], "bonds_to_break": ["F85–H86", "N87–H88", "Si49–H73"]}, "outcome": "One saddle was found on the path.", "values": [{"quantity": "barrier", "definition": "The energy of the saddle less that of the path's start.", "eV": {"r²SCAN+rVV10": 0.8, "CCSD(T) on a cluster": 1.14, "HSE06-D3(BJ)": 0.95, "rev-vdW-DF2": 0.84, "RPBE": 1.15, "ωB97M-V on a cluster": 1.05}, "agreement": "The slab's 3 methods with dispersion span 0.15 eV, or 19% of r²SCAN+rVV10's value.", "zero_point_term_to_add_eV": {"r²SCAN+rVV10": -0.02}}, {"quantity": "saddle's energy from the gas", "definition": "The energy of the saddle less that of the reactants apart. It's negative where the saddle lies below the gas's level.", "eV": {"r²SCAN+rVV10": -0.09, "CCSD(T) on a cluster": 0.4, "HSE06-D3(BJ)": 0.1, "rev-vdW-DF2": -0.02, "RPBE": 0.7, "ωB97M-V on a cluster": 0.24}, "agreement": "The slab's 3 methods with dispersion disagree on the sign, and span 0.19 eV. RPBE, without dispersion, has the opposite sign to r²SCAN+rVV10. CCSD(T) on a cluster has the opposite sign to r²SCAN+rVV10. ωB97M-V on a cluster has the opposite sign to r²SCAN+rVV10.", "zero_point_term_to_add_eV": {"r²SCAN+rVV10": 0.12}}, {"quantity": "reverse barrier", "definition": "The energy of the saddle less that of the path's end.", "eV": {"r²SCAN+rVV10": 1.17, "CCSD(T) on a cluster": 1.52, "HSE06-D3(BJ)": 1.16, "rev-vdW-DF2": 1.2, "RPBE": 1.43, "ωB97M-V on a cluster": 1.42}, "agreement": "The slab's 3 methods with dispersion span 0.04 eV, or 3% of r²SCAN+rVV10's value.", "zero_point_term_to_add_eV": {"r²SCAN+rVV10": 0.16}}, {"quantity": "adsorption energy", "definition": "The energy of the path's start less that of the reactants apart. It's negative where the gas binds, before it reacts. Only places near the reacting sites were searched.", "eV": {"r²SCAN+rVV10": -0.89, "CCSD(T) on a cluster": -0.74, "HSE06-D3(BJ)": -0.85, "rev-vdW-DF2": -0.86, "RPBE": -0.45, "ωB97M-V on a cluster": -0.81}, "agreement": "The slab's 3 methods with dispersion agree on the sign, and span 0.04 eV, or 4% of r²SCAN+rVV10's value. RPBE, without dispersion, has the same sign as r²SCAN+rVV10.", "zero_point_term_to_add_eV": {"r²SCAN+rVV10": 0.15}}, {"quantity": "reaction energy", "definition": "The energy of the products apart less that of the reactants apart. It's negative where the step releases energy. The surface after was relaxed from this path's end, and may not be in its lowest form.", "eV": {"r²SCAN+rVV10": -1.01, "CCSD(T) on a cluster": -0.91, "HSE06-D3(BJ)": -0.82, "rev-vdW-DF2": -0.98, "RPBE": -0.85, "ωB97M-V on a cluster": -0.93}, "agreement": "The slab's 3 methods with dispersion agree on the sign, and span 0.19 eV, or 19% of r²SCAN+rVV10's value. RPBE, without dispersion, has the same sign as r²SCAN+rVV10.", "zero_point_term_to_add_eV": {"r²SCAN+rVV10": -0.12}}, {"quantity": "reaction energy before anything leaves", "definition": "The energy of the path's end less that of the reactants apart.", "eV": {"r²SCAN+rVV10": -1.25, "CCSD(T) on a cluster": -1.13, "HSE06-D3(BJ)": -1.06, "rev-vdW-DF2": -1.22, "RPBE": -0.74, "ωB97M-V on a cluster": -1.18}, "agreement": "The slab's 3 methods with dispersion agree on the sign, and span 0.19 eV, or 15% of r²SCAN+rVV10's value. RPBE, without dispersion, has the same sign as r²SCAN+rVV10.", "zero_point_term_to_add_eV": {"r²SCAN+rVV10": -0.04}}, {"quantity": "desorption energy of what leaves", "definition": "The energy of the products apart less that of the path's end. It includes the surface's relaxation afterwards, and no barrier to it was searched for.", "eV": {"r²SCAN+rVV10": 0.24, "CCSD(T) on a cluster": 0.22, "HSE06-D3(BJ)": 0.24, "rev-vdW-DF2": 0.24, "RPBE": -0.11, "ωB97M-V on a cluster": 0.25}, "agreement": "The slab's 3 methods with dispersion agree on the sign, and span 0.00 eV, or 0% of r²SCAN+rVV10's value. RPBE, without dispersion, has the opposite sign to r²SCAN+rVV10.", "zero_point_term_to_add_eV": {"r²SCAN+rVV10": -0.08}}], "rate_constants": {"about": "log₁₀ of rates in s⁻¹ over one saddle at one site, by harmonic transition-state theory. Each takes its method's energies, and r²SCAN+rVV10's quantum vibrations of the atoms that the zero-point terms cover, with those under 50 cm⁻¹ raised to that. The spread is that of the methods with dispersion. It isn't the whole error, since tunnelling, other paths, anharmonic motion and the other atoms' entropy are left out. None is given where a barrier is too low for the theory, or from a molecule that the method binds by under 3kT. They haven't been checked against measurements, and aren't rates of growth or etching.", "tables": [{"of": "From the path's start over the saddle. The molecule can desorb instead, so this doesn't rank gases by how readily they react.", "rates": [{"celsius": 25, "log10_per_second": {"r²SCAN+rVV10": -2.1, "CCSD(T) on a cluster": -7.7, "HSE06-D3(BJ)": -4.5, "rev-vdW-DF2": -2.7, "RPBE": -7.8, "ωB97M-V on a cluster": -6.1}, "spread_in_decades": 5.6}, {"celsius": 250, "log10_per_second": {"r²SCAN+rVV10": 3.4, "CCSD(T) on a cluster": 0.2, "HSE06-D3(BJ)": 2.0, "rev-vdW-DF2": 3.1, "RPBE": 0.1, "ωB97M-V on a cluster": 1.1}, "spread_in_decades": 3.2}, {"celsius": 600, "log10_per_second": {"r²SCAN+rVV10": 6.3, "CCSD(T) on a cluster": 4.4, "HSE06-D3(BJ)": 5.5, "rev-vdW-DF2": 6.1, "RPBE": 4.3, "ωB97M-V on a cluster": 4.9}, "spread_in_decades": 1.9}]}, {"of": "Backwards from the path's end over the saddle. The molecule can desorb instead, so this doesn't rank gases by how readily they react.", "rates": [{"celsius": 25, "log10_per_second": {"r²SCAN+rVV10": -12.4, "CCSD(T) on a cluster": -18.4, "HSE06-D3(BJ)": -12.3, "rev-vdW-DF2": -13.0, "RPBE": null, "ωB97M-V on a cluster": -16.7}, "spread_in_decades": 6.1}, {"celsius": 250, "log10_per_second": {"r²SCAN+rVV10": -3.6, "CCSD(T) on a cluster": -7.1, "HSE06-D3(BJ)": -3.6, "rev-vdW-DF2": -4.0, "RPBE": null, "ωB97M-V on a cluster": -6.1}, "spread_in_decades": 3.5}]}]}, "notes": ["A separate search over sites and conformers found no product of this equation alone that lies more than 0.05 eV below this path's."], "states": {"about": "All of these are r²SCAN+rVV10's, unless a key names another method. An atom's number is its place in the cell, and a bonded neighbour is any atom within about 1.3 times the sum of the covalent radii, which at a saddle can be a mere contact. Energies count from the surface before the step, with any arriving gas far away. An imaginary wavenumber is from DFT's curvature along a direction that the optimiser's model gave, so its size is roughly a lower limit. Stiff vibrations are the harmonic ones above 1300 cm⁻¹, of the atoms around the reacting bonds alone. A slab's gap and edges are those of the whole thin slab at its k-points, surface states and underside included, so they aren't the material's own. Those points omit Γ, so they can overstate even the slab's gap, and serve only to compare states. Where a molecule has no bound empty level, its LUMO is a state of its box. The dipole is the whole cell's, and is positive where its positive end is on top. Bader's charges are left out where their basins were doubtful, and on a slab with covalent bonds between like atoms, where their signs can mislead. Hirshfeld's are on another scale, and are usually several times smaller. ", "in_order": [{"state": "the surface before the step", "is": "a minimum", "lengths_Å": {"Si49–H73": 1.49}, "stiff_vibrations_per_cm": [2145, 2146, 2150], "bonded_neighbours_Å": {"Si49": "H73 1.49, Si56 2.34, Si58 2.34, Si46 2.35", "H73": "Si49 1.49"}, "hirshfeld_charges_e": {"Si49": 0.07, "H73": -0.07}, "gap_eV": {"r²SCAN+rVV10": 2.07, "HSE06-D3(BJ)": 2.51}, "band_edges_from_the_vacuum_eV": {"r²SCAN+rVV10": {"highest_filled": -5.31, "lowest_empty": -3.23}, "HSE06-D3(BJ)": {"highest_filled": -5.54, "lowest_empty": -3.03}}, "dipole_e_Å": 0.0}, {"state": "the first arriving gas", "is": "a molecule of HF", "lengths_Å": {"F85–H86": 0.92}, "stiff_vibrations_per_cm": [4055], "bonded_neighbours_Å": {"F85": "H86 0.92", "H86": "F85 0.92"}, "hirshfeld_charges_e": {"F85": -0.22, "H86": 0.22}, "homo_lumo_gap_eV": {"r²SCAN+rVV10": 9.72, "HSE06-D3(BJ)": 10.73}}, {"state": "the second arriving gas", "is": "a molecule of NH₃", "lengths_Å": {"N87–H88": 1.01}, "stiff_vibrations_per_cm": [1663, 1665, 3449, 3570, 3574], "bonded_neighbours_Å": {"N87": "H89 1.01, H88 1.01, H90 1.01", "H88": "N87 1.01"}, "hirshfeld_charges_e": {"N87": -0.3, "H88": 0.1}, "homo_lumo_gap_eV": {"r²SCAN+rVV10": 6.21, "HSE06-D3(BJ)": 6.75}}, {"state": "the path's start", "is": "a minimum", "energy_eV": -0.89, "lengths_Å": {"Si49–F85": 3.17, "N87–H86": 1.58, "H73–H88": 2.57, "F85–H86": 0.98, "N87–H88": 1.02, "Si49–H73": 1.49}, "bonded_neighbours_Å": {"Si49": "H73 1.49, Si56 2.34, Si58 2.34, Si46 2.35", "H73": "Si49 1.49", "F85": "H86 0.98", "H86": "F85 0.98", "N87": "H90 1.01, H88 1.02, H89 1.02", "H88": "N87 1.02"}, "hirshfeld_charges_e": {"Si49": 0.07, "H73": -0.07, "F85": -0.26, "H86": 0.1, "N87": -0.18, "H88": 0.13}, "gap_eV": {"r²SCAN+rVV10": 2.07, "HSE06-D3(BJ)": 2.51}, "dipole_e_Å": 0.21}, {"state": "the saddle", "is": "a saddle", "energy_eV": -0.09, "lengths_Å": {"Si49–F85": 1.69, "N87–H86": 1.02, "H73–H88": 1.11, "F85–H86": 2.42, "N87–H88": 1.2, "Si49–H73": 1.66}, "angles_deg": {"H86–F85–Si49": 107, "H73–Si49–F85": 82, "F85–H86–N87": 94, "H88–N87–H86": 106, "N87–H88–H73": 177, "Si49–H73–H88": 117}, "bonded_neighbours_Å": {"Si49": "H73 1.66, F85 1.69, Si58 2.36, Si46 2.39, Si56 2.40", "H73": "Si49 1.66", "F85": "Si49 1.69", "H86": "N87 1.02", "N87": "H90 1.02, H89 1.02, H86 1.02, H88 1.20", "H88": "N87 1.20"}, "hirshfeld_charges_e": {"Si49": 0.13, "H73": -0.1, "F85": -0.22, "H86": 0.17, "N87": -0.08, "H88": 0.07}, "gap_eV": {"r²SCAN+rVV10": 2.0, "HSE06-D3(BJ)": 2.43}, "dipole_e_Å": 0.84}, {"state": "the path's end", "is": "a minimum", "energy_eV": -1.25, "lengths_Å": {"Si49–F85": 1.62, "N87–H86": 1.01, "H73–H88": 0.75, "F85–H86": 3.78, "N87–H88": 3.39, "Si49–H73": 3.79}, "stiff_vibrations_per_cm": [1647, 1651, 2155, 2158, 3441, 3567, 3575, 4351], "bonded_neighbours_Å": {"Si49": "F85 1.62, Si58 2.35, Si56 2.35, Si46 2.37", "H73": "H88 0.75", "F85": "Si49 1.62", "H86": "N87 1.01", "N87": "H89 1.01, H86 1.01, H90 1.01", "H88": "H73 0.75"}, "hirshfeld_charges_e": {"Si49": 0.18, "H73": -0.01, "F85": -0.18, "H86": 0.1, "N87": -0.25, "H88": -0.01}, "gap_eV": {"r²SCAN+rVV10": 2.09, "HSE06-D3(BJ)": 2.51}, "dipole_e_Å": 0.26}, {"state": "the surface after the step", "is": "a minimum", "lengths_Å": {"Si49–F85": 1.62}, "stiff_vibrations_per_cm": [2147, 2149], "bonded_neighbours_Å": {"Si49": "F85 1.62, Si58 2.34, Si56 2.34, Si46 2.35", "F85": "Si49 1.62"}, "hirshfeld_charges_e": {"Si49": 0.18, "F85": -0.19}, "gap_eV": {"r²SCAN+rVV10": 2.08, "HSE06-D3(BJ)": 2.51}, "band_edges_from_the_vacuum_eV": {"r²SCAN+rVV10": {"highest_filled": -5.45, "lowest_empty": -3.37}, "HSE06-D3(BJ)": {"highest_filled": -5.7, "lowest_empty": -3.18}}, "dipole_e_Å": -0.1}, {"state": "the first leaving gas", "is": "a molecule of H₂", "lengths_Å": {"H73–H88": 0.74}, "stiff_vibrations_per_cm": [4380], "bonded_neighbours_Å": {"H73": "H88 0.74", "H88": "H73 0.74"}, "hirshfeld_charges_e": {"H73": 0.0, "H88": 0.0}, "homo_lumo_gap_eV": {"r²SCAN+rVV10": 10.86, "HSE06-D3(BJ)": 11.46}}, {"state": "the second leaving gas", "is": "a molecule of NH₃", "lengths_Å": {"N87–H86": 1.01}, "stiff_vibrations_per_cm": [1663, 1666, 3450, 3572, 3574], "bonded_neighbours_Å": {"H86": "N87 1.01", "N87": "H86 1.01, H90 1.01, H89 1.01"}, "hirshfeld_charges_e": {"H86": 0.1, "N87": -0.3}, "homo_lumo_gap_eV": {"r²SCAN+rVV10": 6.21, "HSE06-D3(BJ)": 6.75}}]}, "structures": {"about": "Positions in Å of the reacting groups and the atoms that hold them, with the vacuum along +z. The minima and saddles are r²SCAN+rVV10's. The slab is periodic in its plane, so two bonded atoms may be printed a cell apart.", "the path's start": "Si46 5.76 2.74 12.96; Si49 5.76 4.09 14.89; Si56 3.84 5.43 14.89; Si58 7.69 5.43 14.88; H73 5.76 3.14 16.04; F85 5.75 5.26 17.83; H86 6.43 4.59 18.04; N87 7.52 3.48 18.34; H88 7.15 2.56 18.13; H89 8.35 3.60 17.75; H90 7.83 3.48 19.30", "the saddle": "Si46 5.76 2.76 13.03; Si49 5.81 4.01 15.07; Si56 3.89 5.43 14.85; Si58 7.68 5.44 14.87; H73 6.86 2.78 15.50; F85 5.23 3.73 16.63; H86 7.14 3.58 18.11; N87 7.46 2.70 17.72; H88 7.17 2.73 16.56; H89 8.47 2.59 17.83; H90 6.96 1.93 18.15", "the path's end": "Si46 5.76 2.76 12.98; Si49 5.76 4.12 14.92; Si56 3.82 5.44 14.89; Si58 7.70 5.44 14.89; H73 7.41 2.82 18.08; F85 5.76 3.01 16.11; H86 5.47 6.33 17.89; N87 5.76 5.37 17.75; H88 7.89 2.89 18.65; H89 6.67 5.26 18.20; H90 5.11 4.78 18.25"}, "run_times": ["search for the step's paths with the learned potential PET-MAD and D3(BJ) (90 atoms): 1,716 s on 16 vCPUs (AMD EPYC).", "starts for a second search with the learned potential PET-MAD and D3(BJ) (90 atoms): 260 s on 8 vCPUs (AMD EPYC).", "searches for saddles and their ends with a learned potential, and not DFT (90 atoms): 44 s on one shared H100.", "single points on a second search's paths with the learned potential PET-MAD and D3(BJ) (90 atoms): 63 s on 4 vCPUs (AMD EPYC).", "search for the lowest product with the learned potential PET-MAD and D3(BJ), 2 runs (86 to 90 atoms): 104 to 144 s each on 16 vCPUs (AMD EPYC, Intel Xeon).", "first guesses at the step's saddles with the learned potential PET-MAD and D3(BJ) (86 atoms): 193 s on 16 vCPUs (AMD EPYC).", "relaxations with a learned potential, and not DFT (84 atoms): 13 s on one shared H100.", "checks of the proposed structures with the learned potential PET-MAD and D3(BJ) (86 atoms): 21 s on 8 vCPUs (AMD EPYC).", "single points of a molecule or a capped cluster in HSE06-D3(BJ), ωB97M-V, r²SCAN+rVV10, in a triple-zeta basis, in PySCF, 9 runs (2 to 20 atoms): 7 to 144 s each on 8 vCPUs (AMD EPYC).", "CCSD(T) of a molecule or a capped cluster in a triple-zeta basis, with MP2 in a quadruple-zeta one, in PySCF, 9 runs (2 to 20 atoms): 5 to 316 s each on 8 vCPUs (AMD EPYC)."]}